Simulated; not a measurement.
{"formula": "MgAl2S4", "space_group": "R-3m", "property": "point defect", "of": {"defect": "N on S's site", "site": ["S", "6c", 0, 0, 0.1224]}, "method": {"name": "HSE06 supercell at one k-point, with the atoms held where r²SCAN+rVV10 left them after a search in PBEsol, and corrected for its size", "program": "VASP 6.6.1, with our DFT code for the band gap and the permittivities, and pydefect 0.10.1 for the correction", "known_error": "Only two deep acceptors' levels were checked, which were 0.06 and 0.13 eV deeper than measured; it binds localised holes less deeply than our study in r²SCAN, by up to 2 eV in the widest gaps."}, "notes": ["Only the nearest neighbours are listed, so longer bonds may be left out.", "The remaining notes are on the crystal's structure and ground state.", "The gap in r²SCAN+rVV10 is typically 20 to 30% too narrow, by our tests."], "caution": "Some of these results are doubtful; see the notes after them.", "structure": {"cell": {"a": 3.685, "c": 36.643}, "sites": [["Mg", "3a", 0, 0, 0], ["Al", "6c", 0, 0, 0.2369], ["S", "6c", 0, 0, 0.1224], ["S", "6c", 0, 0, 0.2957]], "relaxed_in": "r²SCAN+rVV10", "starting_structure": "a calculated one from the Materials Project"}, "values": {"host_band_gap_eV": 2.98, "stable_charges": [0, -1], "further_charges_may_be_stable": true, "transition_levels": [{"charges": "0/-1", "above_valence_band_eV": null, "below_conduction_band_eV": null}]}, "ground_state": {"method": "r²SCAN+rVV10", "program": "our DFT code", "energy_above_hull_meV_per_atom": 38, "magnetic_order": "none"}, "notes_on_the_results": {"notes": ["Charges from +1 to −1 were calculated, in a supercell of 49 atoms whose images lie 9.8 Å apart. There, at one mean-value k-point, away from Γ, VASP relaxed ten defect structures with PBEsol, and then, with r²SCAN+rVV10, the best at each charge that the defect held. A relaxation stops, often at its first step in the second functional, once it is predicted to gain under 4 meV more in the first or 8 meV in the second, and that gain is counted. One that runs out of steps may have up to 50 meV left. The size correction (after Kumagai and Oba) uses a static permittivity of 5.8 to 8.6 by axis. Of two sites it is on the one that is lowest at a charge of −1, by 0.83 eV in PBEsol. Its other charges were started only there, and on another site its levels may differ.", "VASP then ran HSE06 on two of the defect's structures and on the perfect cell, with the atoms held. Those are the states that were stable in r²SCAN or might become so, and the hybrid hasn't tested any other charge. The valence-band top is the perfect cell's highest level, moved by r²SCAN's step from its k-point to the true top, and the gap of 3.0 eV is HSE06's by our DFT code.", "As the Fermi level rises through the gap, the defect's charge goes from 0 to −1. (0/−1) isn't settled: at a charge of 0, the study in r²SCAN, with self-interaction taken out, traps its hole, and the hybrid binds it less than that study does, and by under 0.6 eV if at all, on a structure from that study. It isn't known whether the defect can turn positive.", "Counting from the valence-band top, the study from r²SCAN+rVV10's energies, in the same gap, has (0/−1) at 0.61 eV. That study's energy at a charge of 0 isn't plain r²SCAN's, whose self-interaction tends to spread a carrier. The trapped hole's energy is taken from its orbital, as calculated in the same structure without that carrier.", "At a charge of −1, it has 3 Al at 1.85 Å, where S had 3 Al at 2.33 Å, and lies 0.5 Å off the site.", "With self-interaction taken out, the study in r²SCAN traps a hole 0.61 eV from the valence-band top, at a charge of 0. Methods can differ by half an eV or more on such a carrier, even on one structure.", "These further numbers aren't settled. A state at a charge of 0 isn't counted, since a carrier is bound less than in r²SCAN with its self-interaction taken out. If it is counted, then by HSE06's own states, at 0 and −1, (0/−1) lies 0.31 eV above the valence-band top. The energy of so spread a hole depends on the cell. At its one k-point, the perfect crystal's highest filled level lies 0.07 eV below the valence-band top, and the hole gains up to 0.13 eV by exchange with itself.", "No starting structure put a second hole into the first one's distortion, so a state with two may lie lower than any here, which would deepen its level or add one.", "HSE06 often makes so wide a gap too narrow, by a few tenths of an eV or, in the widest, by over 2 eV, so levels may lie further from one edge or both than is given, and one just inside the true gap may be missed.", "The remaining notes are on the crystal's structure and ground state.", "The crystal lies 38 meV per atom above another structure of this formula, a measured one (COD 1536643) in space group Pnma."]}, "run_times": {"this_property": ["Our DFT code, r²SCAN single point, 2 runs (7 atoms): 4 s (100 k-points) and 5 s (256 k-points) on 4 vCPUs (AMD EPYC).", "Our DFT code, r²SCAN single point with band energies, 2 runs (7 atoms, 100 k-points): 4 s (bands at 19 k-points) and 5 s (bands at 59 k-points) on 4 vCPUs (AMD EPYC).", "Our DFT code, HSE06 single point with band energies (7 atoms, 100 k-points, bands at 2 k-points): 28 s on 16 vCPUs (AMD EPYC).", "Our DFT code, r²SCAN single point with band energies (7 atoms, 128 k-points, bands at 4 k-points): 8 s on 4 vCPUs (AMD EPYC).", "Our DFT code, r²SCAN DFPT Γ-point phonons, permittivity and Born charges with their ground state (7 atoms, 121 k-points, further k-points of its own for the field's response): 15 s on 16 vCPUs (AMD EPYC).", "pydefect, finite-size charge corrections, 17 runs: 2 to 3 s each on 4 vCPUs (AMD EPYC), summing to 41 s.", "Its runs, timed or not, include those on the perfect crystal, and the semilocal search for the defect's structures."]}}